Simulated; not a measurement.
{"material": "amorphous Sn₅₈Zn₂₃In₁₉ oxide", "family": "amorphous oxide semiconductors", "design": {"base": "Sn", "second": "Zn", "second_percent": 23, "third": "In", "third_percent": 19, "fourth": null, "fourth_percent": 0}, "nominal_atomic_percent": {"In": 7.1, "O": 62.62, "Sn": 21.68, "Zn": 8.6}, "method": "One cell of this glass, which learned potentials quenched from the melt and DFT then relaxed. One cell's values scatter about the glass's. Springs kept the hot anions from pairing. So fast a quench leaves more disorder than a real glass has, and the composition may really crystallise or unmix. VASP then calculated the cells in r²SCAN+rVV10 at one k-point, without spin. A cell counts as relaxed if no force is over 0.15 eV/Å. A learned potential proposes how the ions follow a strain or a field, and directions in which it slides are pinned. That can leave one cell's modulus a fifth too high. The moduli are Voigt's averages, an upper bound. Neighbours are counted within 1.32 times the cation's usual distance to its three nearest anions, and their means are over the cations. The mean bond length averages each kind of bond's median. The formation energy is from the elements' crystals and molecules, whose runs had their own cutoff and k-meshes, with no correction. The electrons' responses are plain r²SCAN's. ε∞ is from our DFT code, by perturbation theory on a 3×3×3 mesh, with the cells as VASP had relaxed them. The ions' part of κ is VASP's, with Born charges from a finite field at one k-point. The spectrum is VASP's, of independent electrons on a 3×3×3 mesh, with the empty bands raised by HSE06's shift. Tauc's line is fitted where α is 30,000 to 200,000 per cm, and no gap is given where it ends well below the cells' lowest transitions. The index is at 633 nm, from our DFT code's ε∞, with that spectrum's dispersion.", "check_against_measurements": {"summary": "Against measurements on dense films and bulk glasses of oxides and oxynitrides, this method's mean error, and its root-mean-square error in a change, were: density 1% low and 5% (45 cases); Young's modulus 18% low and 21% (29 cases); index 1% high and 3% (34 cases); dielectric constant κ 3% low and 37% (76 cases); Tauc gap 13% low and 23% (31 cases, and 1 with no value). Over amorphous materials of all sorts, they were 1% high and 2% for 50 bond lengths, and 1% high and 13% for 53 coordination numbers. No formation energy or thermal conductivity was compared. Those cases had ε∞ from VASP's finite field at one k-point, so the index and κ with our DFT code's ε∞ haven't been compared with measurements.", "properties": {"density": {"bar": "met", "least_change_taken_as_resolved": "12%"}, "Young's modulus": {"bar": "missed, with an error in a change of 21% (23% among films), against a bar of 11% and 64% for predicting no change", "least_change_taken_as_resolved": "26%"}, "refractive index": {"bar": "missed, with an error in a change of 4.1% among films, against a bar of 3.5% and 19% for predicting no change", "least_change_taken_as_resolved": "7%"}, "dielectric constant κ": {"bar": "missed, with an error in a change of 37% (45% among films), against a bar of 15% and 90% for predicting no change", "least_change_taken_as_resolved": "57%"}, "mean bond length": {"bar": "missed, with an error in a change of 2.7% among films, against a bar of 2% and 22% for predicting no change", "least_change_taken_as_resolved": "4%"}, "mean coordination number": {"bar": "missed, with an error in a change of 13% (15% among films), against a bar of 10% and 69% for predicting no change", "least_change_taken_as_resolved": "17%"}}}, "atoms_in_the_cell": {"In": 6, "O": 62, "Sn": 22, "Zn": 9}, "density_g_per_cm3": 6.5, "youngs_modulus_gpa": 122.481, "mean_coordination": 5.541, "mean_bond_length_angstrom": 2.076, "formation_energy_ev_per_atom": -1.739, "static_dielectric_constant": 14.823, "refractive_index": 2.14, "bulk_modulus_gpa": 130.222, "shear_modulus_gpa": 45.592, "electronic_dielectric_constant": 4.335, "hse06_gap_between_levels_at_gamma_ev": 2.142, "failures": [], "structure_from_the_learned_potential": {"cubic_cell_side_angstrom": 10.783, "positions_angstrom": {"In": [[1.39, 5.27, 4.867], [6.191, 0.293, 7.755], [0.963, 2.562, 6.823], [8.345, 8.608, 7.539], [1.809, 7.539, 7.95], [6.181, 7.223, 1.887]], "O": [[7.154, 1.831, 6.559], [10.514, 4.91, 10.128], [7.403, 7.062, 0.07], [10.112, 1.41, 6.536], [9.598, 9.628, 6.287], [0.41, 6.837, 6.477], [4.412, 0.82, 6.727], [5.756, 1.189, 4.207], [3.044, 6.122, 5.894], [6.887, 8.752, 3.264], [1.883, 5.913, 1.099], [8.793, 7.215, 5.736], [3.302, 8.929, 7.37], [0.186, 0.335, 9.906], [5.914, 10.32, 9.799], [5.562, 6.891, 5.227], [2.364, 3.969, 3.384], [9.018, 3.79, 7.995], [7.206, 5.791, 3.258], [1.612, 8.657, 1.676], [2.74, 3.435, 6.275], [4.177, 6.713, 2.683], [3.844, 1.392, 2.051], [8.943, 2.087, 10.767], [8.294, 10.557, 8.58], [7.34, 5.265, 6.682], [5.091, 3.832, 1.342], [4.087, 9.223, 4.929], [1.278, 9.673, 5.034], [3.985, 1.568, 9.852], [8.354, 3.702, 4.842], [1.827, 2.834, 0.554], [8.67, 10.599, 1.175], [6.463, 9.559, 6.264], [8.987, 6.732, 8.462], [2.362, 7.904, 10.0], [6.474, 8.033, 8.24], [1.57, 7.189, 3.869], [7.775, 2.921, 2.323], [9.42, 5.833, 1.544], [10.316, 7.946, 0.446], [5.167, 3.697, 6.859], [1.74, 0.662, 7.594], [3.651, 4.211, 9.474], [1.028, 2.959, 8.916], [6.139, 1.294, 0.864], [0.034, 4.257, 6.056], [1.828, 5.517, 8.407], [10.322, 5.773, 3.833], [10.123, 8.607, 3.275], [2.551, 10.503, 10.736], [4.645, 9.044, 1.366], [2.684, 1.324, 4.649], [0.661, 0.738, 2.249], [0.286, 8.849, 8.548], [6.439, 4.604, 9.425], [5.098, 3.727, 4.053], [10.435, 3.146, 2.659], [6.563, 2.096, 9.104], [4.524, 6.521, 8.051], [4.846, 6.536, 0.265], [8.846, 0.656, 3.704]], "Sn": [[9.28, 6.447, 10.419], [10.585, 8.254, 5.226], [0.886, 9.264, 10.448], [9.472, 1.581, 1.917], [8.672, 1.801, 5.291], [5.048, 8.083, 6.724], [3.25, 7.567, 0.979], [5.99, 6.561, 9.457], [5.82, 2.366, 2.575], [5.171, 3.149, 10.259], [7.059, 3.555, 7.704], [4.332, 2.353, 5.409], [1.993, 2.209, 2.546], [1.719, 4.616, 10.246], [8.905, 4.531, 3.054], [4.486, 0.05, 0.46], [1.943, 1.358, 9.722], [7.669, 0.541, 10.346], [0.276, 6.957, 2.25], [9.41, 5.496, 6.816], [3.539, 4.878, 7.454], [2.813, 10.479, 6.062]], "Zn": [[9.888, 3.146, 9.554], [5.776, 10.041, 4.367], [6.316, 4.987, 5.013], [1.13, 9.883, 3.122], [7.348, 7.352, 4.557], [10.469, 10.654, 7.826], [3.92, 4.806, 2.632], [3.497, 7.418, 4.376], [8.526, 9.637, 2.834]]}}, "structure_relaxed_by_dft": {"cubic_cell_side_angstrom": 10.763, "positions_angstrom": {"In": [[1.392, 5.257, 4.849], [6.17, 0.284, 7.749], [0.962, 2.56, 6.797], [8.335, 8.597, 7.535], [1.798, 7.537, 7.928], [6.159, 7.208, 1.881]], "O": [[7.136, 1.814, 6.562], [10.481, 4.889, 10.113], [7.386, 7.07, 0.076], [10.095, 1.412, 6.508], [9.555, 9.634, 6.262], [0.395, 6.832, 6.469], [4.398, 0.826, 6.723], [5.759, 1.191, 4.217], [3.024, 6.145, 5.898], [6.861, 8.747, 3.235], [1.864, 5.899, 1.092], [8.765, 7.206, 5.729], [3.301, 8.925, 7.367], [0.184, 0.354, 9.913], [5.897, 10.294, 9.771], [5.547, 6.885, 5.208], [2.361, 3.97, 3.366], [9.007, 3.78, 7.975], [7.186, 5.788, 3.25], [1.615, 8.644, 1.668], [2.73, 3.452, 6.241], [4.174, 6.693, 2.67], [3.842, 1.381, 2.059], [8.915, 2.087, 10.756], [8.294, 10.539, 8.574], [7.32, 5.26, 6.672], [5.108, 3.8, 1.329], [4.069, 9.219, 4.911], [1.272, 9.649, 5.031], [3.996, 1.58, 9.858], [8.315, 3.682, 4.839], [1.828, 2.828, 0.554], [8.725, 10.542, 1.143], [6.45, 9.545, 6.239], [8.966, 6.714, 8.452], [2.352, 7.888, 9.971], [6.46, 8.045, 8.23], [1.57, 7.167, 3.847], [7.77, 2.917, 2.31], [9.394, 5.815, 1.546], [10.303, 7.919, 0.436], [5.148, 3.68, 6.876], [1.745, 0.67, 7.589], [3.632, 4.217, 9.446], [1.034, 2.959, 8.891], [6.183, 1.15, 0.969], [0.031, 4.253, 6.041], [1.807, 5.516, 8.387], [10.291, 5.763, 3.839], [10.102, 8.585, 3.265], [2.564, 10.474, 10.693], [4.639, 9.0, 1.343], [2.67, 1.332, 4.648], [0.668, 0.73, 2.235], [0.27, 8.848, 8.535], [6.448, 4.616, 9.406], [5.092, 3.718, 4.042], [10.424, 3.127, 2.698], [6.561, 2.102, 9.122], [4.527, 6.512, 8.03], [4.823, 6.496, 0.246], [8.818, 0.644, 3.678]], "Sn": [[9.252, 6.425, 10.405], [10.547, 8.249, 5.222], [0.881, 9.256, 10.434], [9.471, 1.571, 1.908], [8.639, 1.777, 5.276], [5.036, 8.075, 6.705], [3.236, 7.535, 0.967], [5.985, 6.566, 9.435], [5.831, 2.343, 2.574], [5.157, 3.183, 10.211], [7.052, 3.546, 7.689], [4.33, 2.357, 5.408], [1.997, 2.202, 2.544], [1.704, 4.609, 10.222], [8.884, 4.521, 3.055], [4.489, 0.038, 0.47], [1.95, 1.357, 9.699], [7.659, 0.522, 10.343], [0.272, 6.941, 2.246], [9.391, 5.49, 6.801], [3.521, 4.884, 7.436], [2.801, 10.463, 6.053]], "Zn": [[9.871, 3.116, 9.527], [5.763, 10.024, 4.345], [6.31, 4.99, 4.991], [1.131, 9.86, 3.119], [7.331, 7.368, 4.544], [10.42, 10.655, 7.826], [3.934, 4.788, 2.626], [3.487, 7.418, 4.354], [8.507, 9.61, 2.804]]}}, "run_times": ["r²SCAN response to a field in our DFT code, 4 runs (99 to 104 atoms): 27 to 31 s each on one H100."]}